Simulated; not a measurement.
{"formula": "MgGa2As2", "space_group": "P2/m", "property": "electric field gradients and quadrupole couplings", "method": {"name": "r²SCAN", "program": "dft", "known_error": "In our tests on 74 crystals, 83 quadrupole couplings of various elements lay typically 10% from the measured ones, and within 25% four times in five, though small ones can be far off."}, "notes": ["The gradients are for atoms at rest. Vzz is the tensor's principal value of largest size. A coupling is the size of eQVzz/h, for the isotope's tabulated quadrupole moment Q (Stone, IAEA, INDC(NDS)-0833, 2021). A site's number counts its element's sites in the structure's order."], "caution": "Some of these results are doubtful; see the notes after them.", "values": {"sites": {"Mg1": {"Vzz_1e21_V_per_m2": 0.49, "asymmetry": 0.25, "isotope": "25Mg", "quadrupole_coupling_size_MHz": 2.36, "highest_NQR_line_MHz": 0.701}, "Mg2": {"Vzz_1e21_V_per_m2": -0.28, "asymmetry": 0.59, "isotope": "25Mg", "quadrupole_coupling_size_MHz": 1.33, "highest_NQR_line_MHz": 0.375}, "Mg3": {"Vzz_1e21_V_per_m2": 0.37, "asymmetry": 0.27, "isotope": "25Mg", "quadrupole_coupling_size_MHz": 1.76, "highest_NQR_line_MHz": 0.521}, "Ga1": {"Vzz_1e21_V_per_m2": -6.8, "asymmetry": 0.13, "isotope": "69Ga", "quadrupole_coupling_size_MHz": 28.1, "highest_NQR_line_MHz": 14.1}, "Ga2": {"Vzz_1e21_V_per_m2": -7.37, "asymmetry": 0.07, "isotope": "69Ga", "quadrupole_coupling_size_MHz": 30.5, "highest_NQR_line_MHz": 15.2}, "Ga3": {"Vzz_1e21_V_per_m2": -6.32, "asymmetry": 0.3, "isotope": "69Ga", "quadrupole_coupling_size_MHz": 26.1, "highest_NQR_line_MHz": 13.3}, "Ga4": {"Vzz_1e21_V_per_m2": -7.17, "asymmetry": 0.34, "isotope": "69Ga", "quadrupole_coupling_size_MHz": 29.6, "highest_NQR_line_MHz": 15.1}, "As1": {"Vzz_1e21_V_per_m2": -2.15, "asymmetry": 0.61, "Vzz_axis": "at 53° to its shortest bond (to Ga)", "isotope": "75As", "quadrupole_coupling_size_MHz": 16.2, "highest_NQR_line_MHz": 8.57}, "As2": {"Vzz_1e21_V_per_m2": -3.57, "asymmetry": 0.25, "Vzz_axis": "at 58° to its shortest bond (to Ga)", "isotope": "75As", "quadrupole_coupling_size_MHz": 26.8, "highest_NQR_line_MHz": 13.5}, "As3": {"Vzz_1e21_V_per_m2": -3.74, "asymmetry": 0.49, "Vzz_axis": "at 63° to its shortest bond (to Ga)", "isotope": "75As", "quadrupole_coupling_size_MHz": 28.1, "highest_NQR_line_MHz": 14.6}, "As4": {"Vzz_1e21_V_per_m2": -1.42, "asymmetry": 0.83, "Vzz_axis": "at 57° to its shortest bond (to Ga)", "isotope": "75As", "quadrupole_coupling_size_MHz": 10.7, "highest_NQR_line_MHz": 5.93}}}, "structure": {"cell": {"a": 9.126, "b": 3.876, "c": 11.912, "beta": 95.39}, "sites": [["Mg", "1a", 0, 0, 0], ["Mg", "1g", 0.5, 0, 0.5], ["Mg", "2n", 0.2015, 0.5, 0.2781], ["Ga", "2m", 0.1128, 0, 0.561], ["Ga", "2m", 0.394, 0, 0.0565], ["Ga", "2n", 0.1852, 0.5, 0.8236], ["Ga", "2n", 0.3982, 0.5, 0.7154], ["As", "2m", 0.0253, 0, 0.756], ["As", "2m", 0.4295, 0, 0.2668], ["As", "2n", 0.2199, 0.5, 0.0334], ["As", "2n", 0.2715, 0.5, 0.5163]], "relaxed_in": "r²SCAN", "starting_structure": "a guess, made by putting other elements into another crystal's structure, and relaxing or resizing it with learned potentials"}, "ground_state": {"method": "r²SCAN", "program": "dft", "energy_above_hull_meV_per_atom": 105, "magnetic_order": "none"}, "notes_on_the_results": {"notes": ["By Löwdin's projections, As1's p orbital along the axis of Vzz holds 1.44 electrons, and the two across it 1.33 each on average; As2's p orbital along the axis of Vzz holds 1.47 electrons, and the two across it 1.32 each on average; As3's p orbital along the axis of Vzz holds 1.47 electrons, and the two across it 1.32 each on average. These counts move charge from anions to cations, so they compare only between sites with like neighbours, and to about 0.03 electron. In our tests an imbalance of under 0.2 electron followed the gradient poorly.", "At Mg1, Mg2, Mg3, Ga1, Ga2, Ga3 and Ga4, a coarser mesh of k-points may change the gradient by up to a quarter, or by 0.04 × 10²¹ V/m² where it is small.", "Where the asymmetry is near 1, Vzz's sign and axis say little.", "The remaining notes are on the crystal's structure and ground state.", "Another structure of this formula, one built by analogy with a form of CaGa₂As₂, in space group R-3m, lies 24 meV per atom below the crystal."]}, "run_times": {"this_property": ["r²SCAN single point with electric field gradients, 2 runs (20 atoms): 35 s (216 k-points) and 48 s (440 k-points) on 16 vCPUs (Intel Xeon).", "r²SCAN single point (20 atoms, 216 k-points): 49 s on 16 vCPUs (Intel Xeon).", "Together these used 35 vCPU-minutes."]}}